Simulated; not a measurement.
{"formula": "LaRh3", "space_group": "R-3m", "property": "surface energy and work function", "of": {"face": "(1 0 -1 1)", "termination": "half a plane of La, with Rh at 0.37 Å beneath it as cut"}, "method": {"name": "r²SCAN on a slab", "program": "dft", "known_error": "In our r²SCAN tests, work functions were 0.2 eV too low on average and up to 0.7 (37 faces of 16 crystals), and five elements' mean surface energies within 21% of measurement; compounds' are untested."}, "notes": ["The surface stress is rough: in our test on one face of a metal, it went from 0.8 to 1.9 N/m with the mesh and the thickness.", "The cut leaves half of one plane on each side, and a face that ends in a whole plane can have very different values.", "The slab is bare and stoichiometric. A learned potential (PET-OMat) chose its cut and starting positions, from which r²SCAN relaxed it. A reconstruction may have been missed, and no other thickness was tried."], "values": {"surface_energy_J_per_m2": 1.65, "work_function_eV": 2.85, "tensile_surface_stress_averaged_over_directions_N_per_m": 2.7, "outer_atoms_move_out_from_slab_middle_A": {"La": -0.38}}, "structure": {"cell": {"a": 5.318, "c": 26.576}, "sites": [["La", "3a", 0, 0, 0], ["La", "6c", 0, 0, 0.1382], ["Rh", "3b", 0, 0, 0.5], ["Rh", "6c", 0, 0, 0.3324], ["Rh", "18h", 0.1674, 0.8326, 0.2525]], "relaxed_in": "r²SCAN", "starting_structure": "a measured one from the Crystallography Open Database", "slab": {"atoms": 72, "thickness_A": 13.6, "surface_cell": {"a": 5.32, "b": 17.98, "gamma": 90.0}}}, "ground_state": {"method": "r²SCAN", "program": "dft", "energy_above_hull_meV_per_atom": 0, "magnetic_order": "none"}, "notes_on_the_results": {"notes": ["The cut breaks 35.6 La–Rh (3.07 to 3.42 Å), 14.6 Rh–Rh (2.62 to 3.07 Å) and 6.3 La–La (3.42 to 3.67 Å) bonds per nm², for the two new faces together.", "Another cut of this face gives 1.67 J/m², as the mean of its two sides."]}, "run_times": {"this_property": ["The learned potential PET-OMat, first guess at the structure, which DFT may not use (12 atoms): 10 s on 4 vCPUs (Intel Xeon).", "The learned potential PET-OMat, screening and relaxations of candidate slabs, 3 runs (at most 112 atoms): from 64 s (1 face) to 4.2 min (12 faces) on 16 vCPUs, summing to 6.5 min.", "r²SCAN relaxation in a fixed cell, 5 runs (cell with vacuum): from 43 s (24 atoms, 49 k-points, 4 steps) to 5.2 min (48 atoms, 28 k-points, 9 steps) on 16 vCPUs (Intel Xeon), summing to 12 min.", "r²SCAN single point, 10 runs: from 39 s (24 atoms, 121 k-points, cell with vacuum) to 3.4 min (72 atoms, 44 k-points, cell with vacuum) on 16 vCPUs (Intel Xeon), summing to 19 min.", "Together these used 9.9 vCPU-hours.", "These runs were for 5 cuts of its faces together."]}}